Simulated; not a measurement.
{"material": "Ir₂P on BeTe(001)", "family": "metallic compounds on III–V and II–VI semiconductors", "design": {"semiconductor": "BeTe", "face": "(001)", "contact": "Ir2P"}, "name": "Ir₂P on BeTe(001)", "semiconductor": "BeTe", "semiconductor_face": "(001)", "contact": "Ir2P", "contact_structure": "relaxed from COD 1539075", "contact_space_group": "Fm-3m", "spin": "none, so any magnetic order is left out", "terminating_element": null, "segregated_element": null, "method": "Periodic cells of alternating semiconductor and contact, each with two interfaces and its own orientation of the contact, which takes the strain. The learned potential PET-MAD chose each cell's endings and arrangement. Our DFT code then relaxed all but the semiconductor's middle in r²SCAN (PAW, 480 eV). A barrier joins r²SCAN's Fermi level to the bulk's HSE06 band edges through the electrostatic potential in that middle, with spin–orbit coupling in the valence edge. It and the interface energy are means of the cell's two interfaces. The interface energy is against the bulk semiconductor and the strained contact, whose strain energy is the learned potential's, at the chemical potentials given, which are in the middle of any range that is left free, and against the pure element for any added atoms. That with no reservoir has each cell at the potentials that favour it least, of those that the two crystals allow. A relaxation has settled once its forces are under 0.12 eV/Å and the next step promises under 0.03 eV, or once they are under 0.35 eV/Å and two steps have gained under 0.03 eV.", "check_against_measurements": {"summary": "This method failed its comparison with measurements on such contacts. Against 47 published barriers of cleanly laid contacts on III–V crystals, nearly all pure metals and two on an antimony-covered face, it was 0.30 eV off (root mean square), and 0.19 eV too low on average. The difference between two contacts on one crystal was 0.22 eV off, which is worse than the 0.17 eV of predicting none, though the difference between two semiconductors under one metal did beat that. These compounds, the ordered alloys and interface energies are unchecked. So these values are this method's, and aren't known to be a real contact's.", "properties": {}}, "notes": ["with one cell, the barrier is that of the arrangement found, and another search could give a different one", "every interface is clean and at 0 K; the search lets the outer 3 to 4 Å of each crystal mix, which for a reactive metal can take up most or all of the contact, as that may be only 11 Å thick", "the search is short and can miss the lowest arrangement, and the barriers have no image lowering or band bending", "the k-mesh is shifted to leave out the zone's centre, so states at a band's very edge aren't sampled; a negative barrier means that the Fermi level lies in the band, and its size is rough", "VASP supplied the band edges' small steps from the k-mesh to the true extrema, and the spin–orbit shift", "the comparison with measurements above has no II–VI crystal; in a separate one, electron barriers on ZnS, ZnTe and CdTe were nearly 0.4 eV too low"], "electron_barrier_eV": 1.85, "hole_barrier_eV": 0.56, "hse06_band_gap_eV": 2.41, "interface_energy_J_per_m2": 0.59, "interface_energy_with_no_reservoir_J_per_m2": 1.18, "values_are": "means over the cells", "cells_without_a_result": 0, "barrier_standard_error_eV": 0.14, "barrier_standard_error_is": "from the 0.14 eV by which such a contact's cells usually scatter", "chemical_potentials_against_the_elements_eV": {"Be": -0.47, "Te": -0.47, "Ir": -0.36, "P": -0.71}, "cells": [{"contact_face": "(100)", "contact_strains_percent": [2.0, 2.0], "area_angstrom2": 64.1, "formula": "Be32Ir32P20Te28", "electron_barrier_eV": 1.85, "hole_barrier_eV": 0.56, "interface_energy_J_per_m2": 0.59, "k_mesh": [4, 4, 1], "largest_force_eV_per_angstrom": 0.094, "relaxation_settled": true, "thickest_mixed_layer_angstrom": 0.0, "contact_atoms": 52, "contact_atoms_over_3.6_angstrom_from_the_semiconductors": 36, "structure_from_the_learned_potential": {"lattice_angstrom": [[8.005, 0.0, 0.0], [0.0, 8.005, 0.0], [3.986, -4.005, 32.962]], "species": ["P", "P", "P", "P", "Ir", "Ir", "Ir", "Ir", "Ir", "Ir", "Ir", "Ir", "P", "P", "P", "P", "Be", "Be", "Be", "Be", "Te", "Te", "Te", "Te", "Be", "Be", "Be", "Be", "Te", "Te", "Te", "Te", "Be", "Be", "Be", "Be", "Te", "Te", "Te", "Te", "Be", "Be", "Be", "Be", "Te", "Te", "Te", "Te", "Be", "Be", "Be", "Be", "Te", "Te", "Te", "Te", "Be", "Be", "Be", "Be", "Te", "Te", "Te", "Te", "Be", "Be", "Be", "Be", "Te", "Te", "Te", "Te", "Be", "Be", "Be", "Be", "P", "P", "P", "P", "Ir", "Ir", "Ir", "Ir", "Ir", "Ir", "Ir", "Ir", "P", "P", "P", "P", "Ir", "Ir", "Ir", "Ir", "Ir", "Ir", "Ir", "Ir", "P", "P", "P", "P", "Ir", "Ir", "Ir", "Ir", "Ir", "Ir", "Ir", "Ir"], "cartesian_positions_angstrom": [[6.015, 4.006, -13.757], [2.013, 4.006, -13.757], [2.013, 0.004, -13.757], [6.015, 0.004, -13.757], [0.01, 4.005, -12.346], [4.013, 4.005, -12.346], [0.01, 0.002, -12.346], [4.013, 0.002, -12.346], [2.01, 6.004, -12.306], [6.013, 6.004, -12.306], [6.013, 2.002, -12.306], [2.01, 2.002, -12.306], [4.009, 6.005, -11.113], [0.006, 6.005, -11.113], [4.009, 2.003, -11.113], [0.006, 2.003, -11.113], [5.999, 6.006, -9.91], [5.999, 2.002, -9.91], [1.996, 6.006, -9.91], [1.997, 2.002, -9.91], [2.005, 4.004, -8.495], [6.007, 4.004, -8.495], [6.007, 8.006, -8.493], [2.005, 8.006, -8.493], [4.006, 4.003, -7.076], [8.008, 4.003, -7.076], [8.008, 0.001, -7.074], [4.005, 0.001, -7.074], [4.003, 6.002, -5.665], [4.003, 2.002, -5.665], [0.001, 6.002, -5.665], [0.001, 2.002, -5.665], [6.004, 2.001, -4.245], [6.004, 6.004, -4.245], [2.001, 2.001, -4.245], [2.001, 6.004, -4.245], [6.004, 4.002, -2.83], [6.004, 8.005, -2.83], [2.001, 4.002, -2.83], [2.001, 8.005, -2.83], [0.0, 0.0, -1.415], [0.0, 4.002, -1.415], [4.002, 0.0, -1.415], [4.002, 4.002, -1.415], [0.0, 2.001, 0.0], [0.0, 6.004, 0.0], [4.002, 2.001, 0.0], [4.002, 6.004, 0.0], [2.001, 6.004, 1.415], [2.001, 2.001, 1.415], [6.004, 6.004, 1.415], [6.004, 2.001, 1.415], [2.001, 8.005, 2.83], [2.001, 4.002, 2.83], [6.004, 8.005, 2.83], [6.004, 4.002, 2.83], [4.002, 4.002, 4.245], [4.002, 0.0, 4.245], [8.005, 4.002, 4.245], [8.005, 0.0, 4.245], [4.002, 6.002, 5.662], [4.002, 2.0, 5.663], [-0.002, 6.002, 5.663], [-0.002, 2.0, 5.663], [1.999, 1.999, 7.074], [1.999, 6.002, 7.073], [6.001, 2.0, 7.075], [6.001, 6.002, 7.075], [2.0, -0.003, 8.491], [6.002, 4.0, 8.492], [2.0, 4.0, 8.489], [6.002, -0.003, 8.491], [-0.003, 0.004, 9.908], [3.999, 0.005, 9.908], [8.002, 4.006, 9.908], [3.998, 4.007, 9.908], [8.002, 5.998, 11.111], [4.0, 1.996, 11.111], [3.999, 5.998, 11.111], [8.002, 1.996, 11.111], [8.002, 7.998, 12.307], [8.002, 3.996, 12.307], [3.999, 7.998, 12.307], [3.999, 3.996, 12.307], [6.002, 5.997, 12.345], [2.0, 5.997, 12.345], [2.0, 1.995, 12.345], [6.002, 1.994, 12.345], [6.001, 4.0, 13.757], [6.001, -0.003, 13.757], [1.998, 4.0, 13.757], [1.998, -0.003, 13.757], [-0.001, -0.002, 15.097], [-0.001, 4.0, 15.097], [4.001, -0.002, 15.097], [4.001, 4.0, 15.097], [6.002, 1.999, 15.118], [6.002, 6.001, 15.118], [2.0, 1.999, 15.118], [2.0, 6.001, 15.118], [3.999, 6.003, 16.481], [3.999, 2.001, 16.481], [-0.003, 6.003, 16.481], [-0.003, 2.001, 16.481], [6.002, 6.003, 17.863], [6.002, 2.001, 17.863], [1.999, 6.003, 17.863], [1.999, 2.001, 17.863], [4.001, -0.0, 17.842], [4.001, 4.002, 17.842], [-0.002, -0.0, 17.842], [-0.002, 4.002, 17.842]]}, "structure_relaxed_in_r2scan": {"lattice_angstrom": [[8.005, 0.0, 0.0], [0.0, 8.005, 0.0], [3.988, -4.002, 32.919]], "species": ["P", "P", "P", "P", "Ir", "Ir", "Ir", "Ir", "Ir", "Ir", "Ir", "Ir", "P", "P", "P", "P", "Be", "Be", "Be", "Be", "Te", "Te", "Te", "Te", "Be", "Be", "Be", "Be", "Te", "Te", "Te", "Te", "Be", "Be", "Be", "Be", "Te", "Te", "Te", "Te", "Be", "Be", "Be", "Be", "Te", "Te", "Te", "Te", "Be", "Be", "Be", "Be", "Te", "Te", "Te", "Te", "Be", "Be", "Be", "Be", "Te", "Te", "Te", "Te", "Be", "Be", "Be", "Be", "Te", "Te", "Te", "Te", "Be", "Be", "Be", "Be", "P", "P", "P", "P", "Ir", "Ir", "Ir", "Ir", "Ir", "Ir", "Ir", "Ir", "P", "P", "P", "P", "Ir", "Ir", "Ir", "Ir", "Ir", "Ir", "Ir", "Ir", "P", "P", "P", "P", "Ir", "Ir", "Ir", "Ir", "Ir", "Ir", "Ir", "Ir"], "cartesian_positions_angstrom": [[6.013, 4.004, -13.752], [2.011, 4.004, -13.752], [2.011, 0.001, -13.752], [6.013, 0.001, -13.752], [0.009, 4.004, -12.315], [4.011, 4.004, -12.315], [0.009, 0.002, -12.315], [4.011, 0.002, -12.315], [2.01, 6.005, -12.311], [6.012, 6.005, -12.311], [6.012, 2.003, -12.311], [2.01, 2.003, -12.311], [4.009, 6.006, -11.105], [0.006, 6.006, -11.105], [4.009, 2.003, -11.105], [0.006, 2.003, -11.105], [5.997, 6.005, -9.901], [5.998, 2.003, -9.901], [1.995, 6.005, -9.901], [1.995, 2.003, -9.901], [2.003, 4.004, -8.505], [6.005, 4.004, -8.505], [6.005, 8.006, -8.504], [2.003, 8.006, -8.504], [4.004, 4.003, -7.083], [8.006, 4.003, -7.083], [8.007, 0.001, -7.082], [4.004, 0.001, -7.082], [4.003, 6.004, -5.666], [4.003, 2.002, -5.666], [0.0, 6.004, -5.666], [0.0, 2.002, -5.666], [6.004, 2.001, -4.245], [6.004, 6.004, -4.245], [2.001, 2.001, -4.245], [2.001, 6.004, -4.245], [6.004, 4.002, -2.83], [6.004, 8.005, -2.83], [2.001, 4.002, -2.83], [2.001, 8.005, -2.83], [0.0, 0.0, -1.415], [0.0, 4.002, -1.415], [4.002, 0.0, -1.415], [4.002, 4.002, -1.415], [0.0, 2.001, 0.0], [0.0, 6.004, 0.0], [4.002, 2.001, 0.0], [4.002, 6.004, 0.0], [2.001, 6.004, 1.415], [2.001, 2.001, 1.415], [6.004, 6.004, 1.415], [6.004, 2.001, 1.415], [2.001, 8.005, 2.83], [2.001, 4.002, 2.83], [6.004, 8.005, 2.83], [6.004, 4.002, 2.83], [4.002, 4.002, 4.245], [4.002, 0.0, 4.245], [8.005, 4.002, 4.245], [8.005, 0.0, 4.245], [4.002, 6.003, 5.668], [4.002, 2.001, 5.668], [-0.001, 6.003, 5.668], [-0.001, 2.001, 5.668], [2.0, 2.0, 7.085], [2.0, 6.002, 7.085], [6.003, 2.0, 7.085], [6.003, 6.003, 7.085], [2.0, -0.001, 8.508], [6.002, 4.001, 8.509], [2.0, 4.001, 8.509], [6.002, -0.001, 8.509], [-0.002, 0.006, 9.906], [4.0, 0.007, 9.906], [8.003, 4.009, 9.906], [4.001, 4.01, 9.906], [8.003, 5.999, 11.112], [4.0, 1.996, 11.112], [4.0, 5.999, 11.112], [8.003, 1.996, 11.112], [8.002, 7.998, 12.318], [8.002, 3.996, 12.318], [4.0, 7.998, 12.318], [4.0, 3.996, 12.318], [6.001, 5.997, 12.322], [1.999, 5.997, 12.322], [1.999, 1.995, 12.322], [6.001, 1.995, 12.322], [6.001, 3.998, 13.76], [6.001, -0.004, 13.76], [1.999, 3.998, 13.76], [1.999, -0.004, 13.76], [-0.002, -0.002, 15.104], [-0.002, 4.0, 15.104], [4.0, -0.002, 15.104], [4.0, 4.0, 15.104], [6.001, 1.999, 15.091], [6.001, 6.001, 15.091], [1.998, 1.999, 15.091], [1.998, 6.001, 15.091], [3.999, 6.003, 16.464], [3.999, 2.001, 16.464], [-0.004, 6.003, 16.464], [-0.004, 2.001, 16.464], [5.999, 6.005, 17.824], [5.999, 2.002, 17.824], [1.997, 6.005, 17.824], [1.997, 2.003, 17.824], [3.998, 0.001, 17.837], [3.998, 4.003, 17.837], [-0.004, 0.001, 17.837], [-0.004, 4.003, 17.837]]}}], "notes_on_the_results": {"notes": ["the search could add or remove atoms at the chemical potentials given, as if from a reservoir, and the interface energy includes what that gained; had the two crystals been their only source, with pure elements left over, the same cells would give 1.18 J/m², or less if those elements reacted in turn"]}, "run_times": ["structure search with the learned potential PET-MAD, 3 runs (112 to 134 atoms): 530 to 834 s each on 16 vCPUs (AMD EPYC, Intel Xeon).", "r²SCAN relaxation in our DFT code (112 atoms): 58 s on 16 vCPUs (AMD EPYC).", "r²SCAN single point in our DFT code (112 atoms): 333 s on 16 vCPUs (AMD EPYC)."]}